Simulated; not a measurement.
{"step": "SiHI3* → SiHI2* + I*", "face": "CoSi(100)", "about": "Part of a network of reactions for the thermal atomic layer deposition of CoSi on itself. The slab was cut from the crystal at rev-vdW-DF2's lattice (a = 4.419 Å), and is 7.5 Å thick, with its lowest 50% of atoms held and Co and Si outermost. In rev-vdW-DF2 it had the lowest surface energy, by only 1 to 3%, of 29 endings of 6 low-index faces that aren't polar, each in its smallest cell, at chemical potentials midway between those of the film's equilibria with its two neighbouring solids. In rev-vdW-DF2's tests of this slab with Cl, CO and an adatom, a finer k-mesh than the energies' moved an energy of adsorption by up to 0.008 eV (0.5%), a wider cell (where the site was the same) by 0.005 eV (0.3%), and more held layers by 0.01 eV (0.7%), where the percentages are of those energies' mean size. The clean slab has no moment in rev-vdW-DF2, but r²SCAN+rVV10 has a magnetic state that is 20 meV an atom lower, which isn't used.", "method": "Plane-wave PAW DFT in our DFT code. rev-vdW-DF2 made the structures and vibrations, from starts that learned potentials proposed, and r²SCAN+rVV10, optB88-vdW and RPBE are single points on those structures. optB88-vdW is close kin to rev-vdW-DF2, so their agreement shows little, and RPBE has no dispersion, so it binds large fragments too weakly. A star marks what is adsorbed. Each fragment is alone in its cell on a clean face, where a film that grows is crowded and rough. Energies are electronic, with no zero-point energy unless they say so. The slab is Co48Si48, with its lowest 48 atoms held, in a cell of 1.17 nm² by 25 Å, with a dipole correction. Its k-mesh is 2×2 shifted for structures and 3×3 for energies, which are extrapolated from a Gaussian smearing of 0.2 eV. Each energy had a search for lower electronic states. rev-vdW-DF2's also tested for a magnet, and the other methods have spin only where it found one. Wavenumbers are with the slab held still, so by the reduced mass the stretch of a bond to one of its atoms is too low, by up to about half where that atom is much the lighter. Reactants and products are each at their lowest found, and apart, from runs that aren't among those timed here. For a metal complex that any cycle doses, a whole silane, H2, O2, O3 and N2O, that is only among the forms in which it lands from the gas. Free molecules and solids were relaxed in rev-vdW-DF2 too, in cells and meshes of their own, and each method has one cutoff for them and the slab. Atoms count as bonded within 1.22 times the sum of their covalent radii plus 0.1 Å, and hollows of different stacking aren't told apart.", "search": "The learned potential PET-MAD began 18 scans and 40 guesses with the bonds half made, and refined the lowest, which it also tried at 24 other places. Another learned potential climbed from 32 copies of the lowest tops. DFT tried 4 of the lowest paths, and a lower one may exist. Moves between sites and conformers are taken to be faster than the step. One calculator jumped between all these structures, which is the likely cause of any warning on its trajectory's energy.", "known_errors": ["Against 15 barriers of small molecules on Ru, Rh, Ir and NiAl, derived from measurements (three are those of functionals that match molecular beams, one of them RPBE), the mean absolute error was 0.41 eV (46% of the mean size) in rev-vdW-DF2, 0.50 (55%) in r²SCAN+rVV10, 0.35 (39%) in optB88-vdW and 0.16 (18%) in RPBE. On average rev-vdW-DF2 put the 7 from the gas 0.56 eV (77%) too low, the 5 splittings on the surface 0.29 eV (31%) too low and the 3 recombinations 0.28 eV (22%) too high. In rev-vdW-DF2, 29 differences between them of over 0.2 eV (0.87 on average) were 58% off, and 86% had the right sign. So rev-vdW-DF2 missed our pass mark (0.2 eV and 25%, with differences under 50% off and 85% right in sign). RPBE met it. Trends between faces are barely tested. No measured case had a halogen, a precursor or a large ligand, or was on Mo or a silicide.", "A random 162 steps were searched again on PET-MAD alone, about three times as hard and from another seed. In rev-vdW-DF2 its top was over 0.1 eV lower (about 14% of a typical barrier) in 24, and that much higher in 11. Only 10 of the lower ones were converged saddles that lead to the products, and those were at most 0.5 eV lower.", "As a test of the program alone, VASP made r²SCAN+rVV10 single points on the same structures for 1099 steps of smaller fragments without spin. Its barriers differed from our DFT code's by a mean 0.004 eV (0.6% of their mean size), and by at most 0.03."], "outcome": "The top is a saddle that was converged on DFT's forces, with a negative curvature along its mode. DFT relaxations from its two sides gave the structures before and after it. Those could stop at 0.05 eV/Å, so either may be a shelf and no true minimum.", "top_above_the_reactants_eV": {"rev-vdW-DF2": 0.26, "r²SCAN+rVV10": 0.27, "optB88-vdW": 0.25, "RPBE": 0.19, "range": "0.08 eV, 33% of their mean size (0.02 eV without RPBE)"}, "top_above_the_free_molecule_eV": {"rev-vdW-DF2": -2.59, "r²SCAN+rVV10": -2.75, "optB88-vdW": -2.6, "RPBE": -1.04, "range": "1.71 eV, 76% of their mean size (0.16 eV without RPBE)", "signs": "agree"}, "reaction_energy_eV": {"rev-vdW-DF2": -0.56, "r²SCAN+rVV10": -0.7, "optB88-vdW": -0.36, "RPBE": -0.6, "range": "0.34 eV, 61% of their mean size (0.34 eV without RPBE)", "signs": "agree"}, "rates": {"about": "By transition-state theory, at kT/h over the highest in free energy of the top and the two sides, with no tunnelling, diffusion or count of equivalent paths. Where two fragments meet, a constant is per site, and is to be multiplied by both coverages. The adsorbate's atoms vibrate harmonically on a rigid slab, with imaginary modes and those under 50 cm⁻¹ raised to that, which understates the entropy of what is loosely bound.", "°C": [200, 300, 400], "forward": {"rev-vdW-DF2_zero_point_change_to_the_top_eV": -0.01, "rev-vdW-DF2_prefactor_over_the_top_at_300_°C_per_s": "2.5e+12", "log10_rate_constant_per_s": {"rev-vdW-DF2": [9.7, 10.2, 10.5], "r²SCAN+rVV10": [9.6, 10.1, 10.4], "optB88-vdW": [9.8, 10.2, 10.6], "RPBE": [10.4, 10.8, 11.0], "range": [0.8, 0.7, 0.6], "range_without_RPBE": [0.2, 0.1, 0.2]}}, "backward": {"rev-vdW-DF2_zero_point_change_to_the_top_eV": 0.03, "rev-vdW-DF2_prefactor_over_the_top_at_300_°C_per_s": "1.4e+12", "log10_rate_constant_per_s": {"rev-vdW-DF2": [3.1, 4.7, 5.8], "r²SCAN+rVV10": [1.5, 3.3, 4.6], "optB88-vdW": [5.3, 6.5, 7.3], "RPBE": [3.4, 4.9, 6.0], "range": [3.8, 3.2, 2.7], "range_without_RPBE": [3.8, 3.2, 2.7]}}, "from_the_gas": {"about": "Of an ideal gas that is trapped at every collision, and then either leaves or takes this step, on 15 sites a nm².", "collisions_per_site_and_s_at_10_Pa": [4000.0, 3600.0, 3300.0], "log10_chance_per_collision": {"rev-vdW-DF2": [0.0, 0.0, 0.0], "r²SCAN+rVV10": [0.0, 0.0, 0.0], "optB88-vdW": [0.0, 0.0, 0.0], "RPBE": [0.0, 0.0, 0.0], "range": [0.0, 0.0, 0.0], "range_without_RPBE": [0.0, 0.0, 0.0]}}}, "in_rev-vdW-DF2": {"apart": {"SiHI3*": "I to 1 Co (×3); Si to 1 Si", "I*": "I to 1 Co and 1 Si", "SiHI2*": "I to 1 Co and 1 Si; Si to 2 Co and 3 Si; H to 1 Co; I to 1 Co"}, "along_the_path": {"before": {"eV_against_the_top_on_the_structures_mesh": -0.05, "parting_Si2–I5_Å": 2.93, "bonded": "I to 1 Co (×3); Si to 1 Si"}, "top": {"eV_against_the_top_on_the_structures_mesh": 0.0, "parting_Si2–I5_Å": 3.5, "bonded": "I to 1 Co (×2); Si to 1 Si; I to 1 Co and 1 Si"}, "after": {"eV_against_the_top_on_the_structures_mesh": -0.02, "parting_Si2–I5_Å": 3.81, "bonded": "I to 1 Co (×2); Si to 1 Si; I to 1 Co and 1 Si"}}, "at_the_top": {"bonds_to_the_slab_Å": {"I1–Co(s)": [2.65], "Si2–Si(s)": [2.43], "I4–Co(s)": [2.61], "I5–Co(s)": [2.56], "I5–Si(s)": [3.09]}, "own_bonds_Å": {"I1–Si2": 2.56, "Si2–H3": 1.5, "Si2–I4": 2.61}, "bader_charge_e": -0.45, "bader_charges_e": {"I1": -0.34, "Si2": 1.17, "H3": -0.61, "I4": -0.32, "I5": -0.35}, "work_function_eV": {"clean": 4.79, "with_it": 4.82}, "d_band_centre_of_the_bonded_atoms_when_clean_eV": -1.05, "largest_move_of_a_slab_atom_Å": 0.14, "wavenumbers_cm-1": "26i 24 33 45 52 82 85 99 115 176 275 281 563 632 2084", "structure_Å": "I1 0.00 0.00 2.63; Si2 -0.08 -2.55 2.40; H3 0.24 -3.06 3.77; I4 -2.63 -3.09 2.53; I5 3.14 -3.91 2.51; Co(s) -0.25 -0.23 0.01; Si(s) 0.77 -2.43 0.12; Co(s) -3.30 -3.40 0.03; Si(s) 3.95 -5.53 0.01; Co(s) 2.95 -3.45 0.00"}}, "doubts": ["Some of these results are doubtful; see the notes after them."], "notes_on_the_results": {"doubts": ["On PET-MAD the molecule broke as it landed in 25 of 112 tries, so it probably also has a faster way to split than this one."]}, "run_times": ["a search for a fragment's poses with the learned potential PET-MAD (101 atoms): 993 s on 16 vCPUs (AMD EPYC).", "a search for a step's saddles with the learned potential PET-MAD (101 atoms): 1,949 s on 16 vCPUs (AMD EPYC).", "rev-vdW-DF2 search for a saddle and its ends in our DFT code, with the learned potential PET-MAD choosing the steps, 2 runs (101 atoms): 268 to 849 s each on 16 vCPUs (AMD EPYC).", "rev-vdW-DF2 relaxation of a slab in our DFT code (96 atoms): 26 s on 16 vCPUs (AMD EPYC).", "rev-vdW-DF2 single point on a slab in our DFT code, with a search for lower electronic states, 3 runs (96 to 101 atoms): 18 to 703 s each on 16 vCPUs (AMD EPYC).", "r²SCAN+rVV10 single point on a slab in our DFT code, with a search for lower electronic states, 2 runs (96 to 101 atoms): 160 to 173 s each on 16 vCPUs (AMD EPYC).", "optB88-vdW single point on a slab in our DFT code, with a search for lower electronic states, 2 runs (96 to 101 atoms): 42 to 68 s each on 16 vCPUs (AMD EPYC, Intel Xeon).", "RPBE single point on a slab in our DFT code, with a search for lower electronic states, 2 runs (96 to 101 atoms): 36 to 55 s each on 16 vCPUs (AMD EPYC).", "searches for saddles and their ends with a learned potential, and not DFT (101 atoms): 21 s on one shared H100.", "rev-vdW-DF2 force constants of an adsorbate by finite differences in our DFT code (101 atoms): 414 s on 16 vCPUs (AMD EPYC)."]}